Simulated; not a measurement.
{"film": "amorphous In–Zn oxide (In:Zn = 1:3)", "defect": "an oxygen vacancy", "method": "Plane-wave PAW DFT in VASP 6.6.1, with the potentials In_d, Ga_d_GW, Zn, O and H, at 450 eV, in a periodic amorphous cell of about 72 metal atoms, made self-consistent at the one k-point (¼, ¼, ¼). Each run begins with a rough one in PBEsol, which in a charged cell gives a BRMIX warning, as it starts from neutral atoms. Every run is a single point at a structure that r²SCAN relaxed in our DFT code, in a cell that a learned potential had quenched. A defect's structure is a minimum from a search about one site. It needn't be the lowest there, nor its charge the stable one. The cell has one defect for about 100 O, and a uniform background cancels any charge. Its O are matched to the perfect film's by the least movement, which also names any vacant site, and a distance from the defect is from the nearest of that site and its H. r²SCAN and LAK are meta-GGAs, and HSE06 is a screened hybrid. A quadrupole coupling, as NMR sees it, is C_Q = eQV_zz/h, where V_zz is the largest principal value in size of the electric field gradient at the nucleus, with the atoms at rest and no spin. η is that tensor's asymmetry, from 0 to 1, and near 1 the sign of C_Q means little. Q is 2.85783 for ²H, −25.58 for ¹⁷O, 772 for ¹¹⁵In, 107 for ⁷¹Ga and 122 for ⁶⁷Zn, in mb (Pyykkö, Mol. Phys. 116, 1328, 2018), the last good to 8%. The cores are frozen, so their polarisation is left out. The atoms described are any H, any hydroxyl's O, the nearest metal to any H on metal and, where electrons are trapped, the nearby metal or pair of metals whose spheres gain most s electrons in r²SCAN. Beside an H, those must also match the metals that hold the electrons in our DFT code. If that leaves no O or no metal, the most changed one is added, which is that within 4 Å whose 1s level the defect moves most, up or down. In, Ga and Zn count as bonded to O within 2.65, 2.35 and 2.5 Å, and to H within 2.45, 2.2 and 2.25, and H to O within 1.3.", "film's_making": "The film is modelled by 7 cubic, periodic and stoichiometric cells of 153 atoms, with no surface and no hydrogen of their own. A learned potential cooled each from a melt, at 30 K/ps from 1,900 to 700 K, at no pressure. Most compositions were cooled more slowly, but those like this one then tend to crystallise. 3 more of this film's cells were dropped for beginning to crystallise. r²SCAN relaxed the cells to zero pressure, though a cube keeps a shear stress of about 1 GPa, and aged them: it put a vacancy (neutral, and +2) or a proton at each O, or a hydride beside each metal atom, relaxed, undid that and relaxed again, and kept any form that was over 0.04 eV lower with no O–O or metal–metal bond. A wider search can still find lower ones. A sputtered or ALD film isn't made so, and its structure may differ.", "known_errors": "Against PySCF's r²SCAN with all electrons in 11 small molecules, the gradients at In, Ga and Zn were on average 10 to 12% too small with the usual potentials, and 2 to 4% with semicore ones, which free the next s and p shells. With either they were about 4% too small at O, and 3% too large at H. In four cells of amorphous InGaZnO₄, semicore potentials raised In's by 10%, Ga's by 9% and Zn's by 4%. No value here is corrected for that. In five defects' cells with the usual potentials, a cutoff of 600 eV or four k-points moved an element's in r²SCAN by under 1% on average. No larger cell was tried, and no second code has repeated a film.", "lab_check": "Against seven measured couplings of Zn, Ga and O in crystalline oxides and hydroxides, r²SCAN's median miss was 20%, which misses our bar of 15%, LAK's 20% and HSE06's 18%. r²SCAN's were 20 to 26% too small at three Ga, 43% at the one Zn, and up to 17% too large at three O. With semicore potentials, which we tried afterwards, its median miss was 18%. We found none at In or H, or in a film.", "series": "Quadrupole couplings: oxygen vacancies in amorphous In–Zn oxide (In:Zn = 1:3)", "cell": {"name": "cell 3, site 134", "atoms_with_no_defect": "In18 Zn54 O81", "side_Å": 12.39, "film's_density_g/cm³": 6.03}, "charge": "0", "metals_about_the_vacant_site_in_the_perfect_film": "InZn3", "atoms_within_4_Å_of_the_defect_or_described_below,_by_their_numbers_in_this_cell,_xyz_in_Å": "the vacant site: 0.00 0.00 0.00; Zn 48: 0.40 1.18 -1.01; Zn 50: 1.61 -0.52 0.64; In 12: -1.11 0.22 1.47; O 104: 1.12 -0.20 -2.29; O 82: 1.42 2.29 0.35; O 143: -0.90 -2.13 1.47; O 151: 1.62 -2.21 -0.45; O 80: -2.56 1.31 0.26; Zn 51: 0.67 -2.20 -2.15; O 147: 1.81 -0.32 2.62; Zn 42: 1.73 1.68 2.17; O 105: -0.14 1.62 2.85; O 136: 3.34 0.19 -0.28; Zn 57: 0.69 -3.15 1.07; Zn 45: -2.13 -2.65 -0.03; O 115: -1.06 -2.86 -1.73; O 97: 0.06 2.94 -1.92; Zn 41: 3.11 -0.30 -2.18; Zn 68: -2.37 2.89 -0.85; Zn 61: -3.68 0.16 -1.29; Zn 20: 3.14 2.31 -0.50; O 120: -2.63 -0.17 2.91; O 98: -3.67 -1.50 -0.10", "about_this_form": ["In r²SCAN this form's highest filled level lies over the conduction edge or within 0.3 eV of it, so in a larger cell the band may take its electrons.", "The perfect film here is a lower form of the cell, to which the search for this defect led."], "nuclei": [{"nucleus": "¹⁷O of atom 151", "is": "the most changed O within 4 Å", "neighbours_(and_how_many_O_each_metal_has)": "Zn at 1.95 Å (4 O), Zn at 2.01 Å (4 O), Zn at 2.01 Å (3 O), In at 2.08 Å (5 O)", "from_the_defect_Å": 2.77, "in_the_perfect_film": "Zn at 1.94 Å (4 O), Zn at 2.01 Å (4 O), Zn at 2.03 Å (4 O), In at 2.06 Å (5 O)", "moved_from_there_Å": 0.06, "in_the_perfect_film_in_r²SCAN": {"C_Q_MHz": -2.55, "η": 0.62}, "C_Q_MHz": {"r²SCAN": 2.59, "LAK": 2.52, "HSE06": 2.65}, "η": {"r²SCAN": 0.12, "LAK": 0.17, "HSE06": 0.14}}, {"nucleus": "¹¹⁵In of atom 12", "is": "a metal with a share of the trapped electrons", "neighbours": "O at 2.14, 2.17, 2.19 and 2.36 Å; nearest metal Zn at 2.94 Å", "from_the_defect_Å": 1.86, "in_the_perfect_film": "O at 2.07, 2.09, 2.14, 2.16 and 2.32 Å; nearest metal Zn at 3.10 Å", "moved_from_there_Å": 0.23, "s_electrons_gained_in_r²SCAN": 0.09, "in_the_perfect_film_in_r²SCAN": {"C_Q_MHz": -274, "η": 0.07}, "C_Q_MHz": {"r²SCAN": -196, "LAK": -211, "HSE06": -222}, "η": {"r²SCAN": 0.23, "LAK": 0.21, "HSE06": 0.2}}], "other_atoms_within_4_Å": {"columns": "the atom (and its neighbours), its distance from the defect in Å, C_Q in MHz in the perfect film in r²SCAN, the same here in r²SCAN, LAK and HSE06, and η here in r²SCAN", "rows": ["Zn 48 (3 O, was 4 O) 1.61 32.0 24.7 25.3 25.2 0.50", "Zn 50 (3 O, was 4 O) 1.81 17.6 -18.4 -18.2 -18.5 0.72", "O 104 (Zn4) 2.55 2.60 3.34 3.27 3.37 0.59", "O 82 (Zn4) 2.72 2.46 -1.42 -1.40 -1.50 0.74", "O 143 (InZn3) 2.74 2.02 -2.03 -1.95 -2.03 0.88", "O 80 (In2Zn2) 2.88 -1.86 -2.08 -1.88 -2.11 0.23", "Zn 51 (4 O) 3.15 -24.8 -18.8 -19.1 -19.3 0.80", "O 147 (Zn4) 3.20 3.93 -4.12 -3.93 -4.22 0.85", "Zn 42 (4 O) 3.25 18.4 15.3 15.8 15.6 0.47", "O 105 (In2Zn2) 3.28 2.78 2.77 2.63 2.92 0.84", "O 136 (InZn3) 3.35 1.42 1.47 1.41 1.54 0.80", "Zn 57 (4 O) 3.40 -16.4 16.7 17.1 17.2 0.91", "Zn 45 (4 O) 3.40 15.7 16.6 16.9 16.9 0.41", "O 115 (Zn4) 3.50 2.16 1.89 1.77 -1.98 0.99", "O 97 (Zn4) 3.51 -3.16 -3.25 -3.17 -3.31 0.78", "Zn 41 (4 O) 3.82 -14.6 -16.9 -17.2 -17.5 0.83", "Zn 68 (4 O) 3.83 25.7 26.4 26.8 27.3 0.95", "Zn 61 (5 O) 3.90 -16.0 -16.6 -17.0 -16.9 0.32", "Zn 20 (4 O) 3.92 26.0 27.6 28.1 27.8 0.42", "O 120 (In2Zn) 3.93 4.11 4.05 3.76 4.27 0.84", "O 98 (Zn4) 3.96 2.07 2.09 2.00 2.14 0.49"]}, "run_times": ["r²SCAN ground state, with core levels and field gradients, in VASP, 2 runs (152 to 153 atoms): 367 to 665 s each on 16 vCPUs (AMD EPYC, Intel Xeon).", "LAK ground state, with core levels and field gradients, in VASP (152 atoms): 661 s on 16 vCPUs (AMD EPYC).", "HSE06 ground state, with core levels and field gradients, in VASP (152 atoms): 2,812 s on 16 vCPUs (AMD EPYC)."]}